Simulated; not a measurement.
{"formula": "K2AuBi", "space_group": "Cmcm", "property": "phonon spectrum", "method": {"name": "harmonic phonons by finite displacements in r²SCAN+rVV10", "program": "The DFT code for the forces and phonopy 4.13 for the interpolation, with our own scripts for the force constants and sums", "known_error": "In our tests of r²SCAN on insulators without moments, the highest optical frequency at Γ, without any longitudinal shift, was typically 1.3% from the measured one (91 crystals) and the entropy at 298 K 1.2% (62), with nine in ten within about 6 and 4%, but one soft polar mode was 30% too low."}, "notes": ["The force constants are from frozen waves at 6 distinct wavevectors, on a superlattice that is at least 13 Å across.", "The LO–TO splitting is from Born charges and ε∞ found by perturbation theory with r²SCAN.", "The optical frequencies at Γ are without the shift of the longitudinal modes.", "The sums over the modes are given whether or not the crystal survives to each temperature, and leave out anharmonicity and thermal expansion.", "An instability between the calculated wavevectors could be missed, as could a weak one to a uniform strain.", "The Debye temperature is that of a Debye spectrum with the same mean frequency, and can lie far from the usual one, which rests on the sound waves.", "A negative frequency is an imaginary one.", "Wavevectors q are in the reciprocal axes of the conventional cell.", "The vibrations are calculated without spin–orbit coupling, which can shift them with such heavy atoms.", "The remaining notes are on the crystal's structure and ground state.", "With spin–orbit coupling a gap in r²SCAN+rVV10 is usually too narrow, so it needn't be nearer the real one than the gap without."], "caution": "Some of these results are doubtful; see the notes after them.", "structure": {"cell": {"a": 10.576, "b": 7.872, "c": 6.583}, "sites": [["K", "8g", 0.1702, 0.3214, 0.25], ["Au", "4a", 0, 0, 0], ["Bi", "4c", 0, 0.721, 0.25]], "relaxed_in": "r²SCAN+rVV10", "starting_structure": "a calculated one from the Materials Project"}, "values": {"has_imaginary_modes": false, "highest_frequency_cm-1": 160, "optical_frequencies_at_gamma_cm-1": [24, 33, 43, 48, 50, 77, 78, 80, 80, 80, 82, 97, 100, 105, 119, 121, 123, 127, 133, 141, 156], "highest_longitudinal_frequency_at_gamma_cm-1": 160, "frequencies_at_zone_boundary_cm-1": {"q = (1/2, 1/2, 1/2)": [17, 17, 32, 32, 41, 41, 52, 52, 77, 77, 84, 84, 87, 87, 97, 97, 98, 98, 122, 122, 142, 142, 146, 146], "q = (1, 0, 0)": [21, 24, 26, 27, 28, 33, 51, 58, 66, 67, 71, 78, 97, 101, 104, 105, 108, 115, 116, 120, 132, 135, 145, 153], "q = (1/2, 1/2, 0)": [24, 24, 27, 33, 34, 43, 51, 58, 64, 74, 74, 76, 91, 94, 95, 107, 112, 112, 115, 117, 136, 136, 138, 156], "q = (0, 0, 1/2)": [24, 24, 27, 27, 34, 34, 43, 43, 77, 77, 79, 79, 90, 90, 97, 97, 106, 106, 127, 127, 128, 128, 153, 153], "q = (1, 0, 1/2)": [29, 29, 32, 32, 40, 40, 47, 47, 73, 73, 86, 86, 88, 88, 93, 93, 113, 113, 117, 117, 135, 135, 147, 147]}, "dispersion_cm-1": {"(ζ, 0, 0)": {"ζ = 0": [0, 0, 0, 24, 33, 43, 50, 52, 77, 78, 80, 80, 80, 82, 100, 105, 106, 119, 123, 127, 133, 133, 141, 156], "ζ = 1/4*": [4, 8, 19, 24, 33, 45, 50, 53, 75, 76, 76, 78, 86, 86, 101, 101, 110, 113, 126, 128, 128, 134, 144, 155], "ζ = 1/2*": [12, 16, 23, 29, 33, 45, 51, 56, 71, 72, 73, 77, 90, 92, 101, 102, 107, 113, 122, 123, 132, 134, 146, 154], "ζ = 3/4*": [18, 21, 24, 28, 33, 37, 51, 58, 67, 68, 72, 78, 95, 98, 103, 104, 107, 114, 118, 121, 133, 135, 146, 153], "ζ = 1": [21, 24, 26, 27, 28, 33, 51, 58, 66, 67, 71, 78, 97, 101, 104, 105, 108, 115, 116, 120, 132, 135, 145, 153]}, "(0, ζ, 0)": {"ζ = 0": [0, 0, 0, 30, 33, 43, 48, 50, 77, 78, 80, 80, 80, 96, 97, 100, 105, 119, 121, 124, 127, 133, 141, 160], "ζ = 1/4*": [-8, 15, 25, 28, 32, 41, 49, 51, 71, 77, 78, 84, 87, 88, 95, 103, 110, 116, 121, 123, 128, 135, 138, 160], "ζ = 1/2*": [8, 25, 27, 31, 35, 36, 51, 53, 66, 71, 75, 83, 88, 94, 99, 110, 111, 113, 116, 120, 133, 136, 136, 157], "ζ = 3/4*": [18, 26, 28, 29, 31, 32, 51, 56, 66, 67, 73, 81, 91, 99, 108, 108, 108, 113, 114, 117, 134, 136, 141, 154], "ζ = 1": [21, 24, 26, 27, 28, 33, 51, 58, 66, 67, 71, 78, 97, 101, 104, 105, 108, 115, 116, 120, 132, 135, 145, 153]}, "(0, 0, ζ)": {"ζ = 0": [0, 0, 0, 24, 33, 43, 48, 50, 78, 80, 80, 80, 82, 86, 97, 100, 105, 119, 121, 123, 127, 141, 142, 156], "ζ = 1/8*": [7, 10, 12, 24, 32, 43, 48, 49, 78, 78, 78, 82, 85, 86, 96, 98, 106, 120, 122, 123, 127, 137, 146, 155], "ζ = 1/4*": [13, 19, 22, 25, 31, 42, 46, 46, 76, 77, 78, 84, 86, 91, 92, 96, 108, 117, 123, 125, 127, 133, 149, 155], "ζ = 3/8*": [19, 25, 27, 28, 28, 40, 43, 45, 76, 77, 78, 84, 87, 91, 93, 97, 109, 110, 125, 127, 128, 130, 151, 154], "ζ = 1/2": [24, 24, 27, 27, 34, 34, 43, 43, 77, 77, 79, 79, 90, 90, 97, 97, 106, 106, 127, 127, 128, 128, 153, 153]}}, "density_of_states": {"bin_width_cm-1": 10, "percent_of_modes": [0, 3, 10, 8, 7, 4, 1, 11, 9, 9, 8, 8, 4, 8, 5, 4]}, "mean_frequency_cm-1": 83, "mean_frequency_by_element_cm-1": {"K": 99, "Au": 58, "Bi": 74}, "debye_temperature_of_the_mean_frequency_K": 158, "widest_gap_cm-1": 0, "zero_point_energy_meV_per_atom": 15.4, "vibrational_free_energy_meV_per_atom": {"50 K": 13, "100 K": 2, "200 K": -34, "298 K": -83, "600 K": -276, "1000 K": -593}, "vibrational_entropy_J_per_K_mol_atoms": {"50 K": 13.1, "100 K": 26.4, "200 K": 42.4, "298 K": 52.2, "600 K": 69.5, "1000 K": 82.2}, "isochoric_heat_capacity_J_per_K_mol_atoms": {"50 K": 15.8, "100 K": 21.8, "200 K": 24.1, "298 K": 24.5, "600 K": 24.8, "1000 K": 24.9}, "isochoric_specific_heat_at_298_K_J_per_g_K": 0.203, "mean_on_site_force_constant_N_per_m": {"K": 24, "Au": 65, "Bi": 90}, "rms_displacement_along_one_axis_at_298_K_Å": null, "rms_displacement_along_one_axis_at_0_K_Å": null, "rms_displacement_by_axis_at_298_K_Å": null}, "ground_state": {"method": "r²SCAN+rVV10", "program": "dft", "energy_above_hull_meV_per_atom": 0, "magnetic_order": "none"}, "notes_on_the_results": {"notes": ["No mode is imaginary at the wavevectors that were calculated. Between them the interpolation dips to 8i cm⁻¹ in a few modes, which is probably its own error. Calculated directly at q = (0, 1/3, 0), where it gave 8i, the lowest mode is 10 cm⁻¹.", "The zone's boundary is listed only where a wave doubles the cell. The softest mode there has 48% of its kinetic energy on Au and 45% on Bi.", "The spectrum has no gap wider than 6 cm⁻¹.", "The displacements are unsettled and may be far off, and the sums at 50 to 200 K are less sure than the rest, since they rest on the longest waves, which the interpolation makes too soft.", "The dispersion's lines are in the reciprocal axes of the conventional cell, and run from Γ up to the wave that doubles the primitive cell. A point with * is interpolated, which is least sure for the lowest branches, and can make a real mode imaginary. At ζ = 0 the longitudinal modes have their shift for that direction. Here the interpolation may well make the lowest modes too soft.", "The remaining notes are on the crystal's structure and ground state.", "Spin–orbit coupling narrows the gap in r²SCAN+rVV10 little, if at all. In our tests on such compounds of Pb, Bi or Po, that gap was typically 20 to 30% narrower than HSE06's, which may itself be too wide."]}, "run_times": {"this_property": ["r²SCAN+rVV10 single point, 2 runs (8 atoms): 19 s (128 k-points) and 21 s (108 k-points) on 4 vCPUs (AMD EPYC).", "r²SCAN+rVV10 single point, 42 runs: from 12 s (8 atoms, 128 k-points) to 1.9 min (48 atoms, 18 k-points) on 16 vCPUs, summing to 22 min.", "r²SCAN DFPT permittivity and Born charges with their ground state (8 atoms, 105 k-points, further k-points of its own for the field's response): 35 s on 16 vCPUs (AMD EPYC).", "phonopy, phonon spectrum and thermal properties from given force constants (8 atoms): 2 s on 4 vCPUs (Intel Xeon).", "phonopy, phonon density of states from given force constants (8 atoms): 2 s on 4 vCPUs (Intel Xeon).", "phonopy, phonon dispersion from given force constants (8 atoms): 1 s on 4 vCPUs (Intel Xeon).", "Together these used 6.1 vCPU-hours."]}}